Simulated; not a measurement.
{"formula": "CoAuF6", "space_group": "P-1", "property": "a calculation that gave no result", "of": {"calculation": "the peeling of one layer"}, "method": {"name": "the peeling of one layer, for the crystal as relaxed in r²SCAN+U+rVV10 (U = 2.3 eV on Co)", "program": "The DFT code for the ground state"}, "notes": ["Those differ slightly, which adds to the error of any difference between the runs, and can by itself fail a check.", "The remaining notes are on the crystal's structure and ground state.", "In our tests on five chlorides and bromides, the gap in r²SCAN with a U was up to 1.5 eV too narrow. We have tested no fluoride, whose gap may be several eV too narrow.", "r²SCAN+U+rVV10 can choose the wrong magnetic order, or give one to a crystal that really has none."], "structure": {"cell": {"a": 4.855, "b": 5.247, "c": 5.343, "alpha": 111.47, "beta": 91.17, "gamma": 121.39}, "sites": [["Co", "1a", 0, 0, 0], ["Au", "1f", 0.5, 0, 0.5], ["F", "2i", 0.081, 0.8152, 0.2465], ["F", "2i", 0.2455, 0.8499, 0.7507], ["F", "2i", 0.3731, 0.3923, 0.2036]], "relaxed_in": "r²SCAN+U+rVV10 (U = 2.3 eV on Co)", "starting_structure": "a calculated one from the Alexandria database"}, "ground_state": {"method": "r²SCAN+U+rVV10", "program": "dft", "energy_above_hull_meV_per_atom": 14, "magnetic_order": "antiferromagnetic"}, "notes_on_the_results": {"notes": ["One of the crystal's layers was to be taken out into vacuum, but its electrons with a U went into other orbitals than they fill in the crystal."]}, "run_times": {"this_calculation": ["r²SCAN+U+rVV10 single point (16 atoms, 100 k-points, spin-polarised): 15 s on 16 vCPUs (AMD EPYC).", "r²SCAN+U+rVV10 single point (8 atoms, 25 k-points, spin-polarised, cell with vacuum): 51 s on 4 vCPUs (AMD EPYC).", "r²SCAN+U+rVV10 relaxation in a fixed cell, 6 runs (8 atoms, 25 k-points, spin-polarised, cell with vacuum): from 18 s (5 steps) to 23 s (7 steps) on 16 vCPUs (AMD EPYC), summing to 1.9 min.", "r²SCAN+U+rVV10 relaxation in a fixed cell, 6 runs (8 atoms, 25 k-points, spin-polarised, cell with vacuum): from 2.2 min (4 steps) to 5.2 min (7 steps) on 16 vCPUs (AMD EPYC), summing to 21 min.", "Together these used 6.3 vCPU-hours."]}}